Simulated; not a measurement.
{"property": "formation energy and charge levels of a defect in a 2D semiconductor or insulator", "host": "monolayer WSe₂ (2H) under 2% biaxial tension", "formula": "WSe2", "defect": "H on a site of Se", "symbol": "H_Se", "series": ["Atoms on a site of Se, in monolayer WSe₂ under 2% biaxial tension, with what is put in changing", "H_Se in monolayer WSe₂, with the biaxial strain changing"], "method": "Plane-wave PAW DFT in our DFT code, on a free-standing monolayer that repeats only in its plane, with no symmetry and no vibrations. r²SCAN+rVV10 made 76 rough relaxations in a cell of 48 sites at one k-point, from different sites, remade bonds, random moves and net spins, and from the lowest neutral shapes among 120 relaxations in a learned potential. The search had no starts from the learned potential PET-MAD. In 3,051 other cases its starts gave a neutral form over 0.1 eV (4% of a typical gap) below the other first starts' in 1.0%, and such a form of another defect in 2.4%. That test covered only neutral states. r²SCAN+rVV10 relaxed the lowest few at each charge in the main cell of 108 sites at Γ, and HSE06, which has no dispersion here, relaxed the lowest few of those, and each charge's shape at the next. r²SCAN+rVV10 also tried HSE06's lowest. rev-vdW-DF2 relaxed only r²SCAN+rVV10's lowest, or failing that HSE06's. Each of these three functionals has its own lattice, which is strained and held. Forces were brought under 0.025 eV/Å. The charges from −2 to +2 were tried. The screened hybrid is a single point on HSE06's structure. It is r²SCAN with a share of exact exchange that follows the sheet's calculated screening, from 6% at short range to 100% at long range. Spin–orbit coupling is only in the values that name it, which are single points with any moment along the normal. Each listed charge's lowest state in the main cell was tested by our DFT code's search for lower electronic states. A charged cell is corrected to a lone defect by our own form of the dielectric-slab correction (after Komsa and others, Phys. Rev. X 4, 031044), with r²SCAN+rVV10's static polarisabilities and the far atoms' potentials.", "lab_check_and_known_error": "This kind missed its lab check for levels, sites and ionisation energies, and passed it for the type of doping. The levels were measured by tunnelling in Mo and W dichalcogenides on substrates, while these sheets are free, and are themselves uncertain by 0.1 to 0.35 eV. With spin–orbit shifts added, HSE06's one-electron levels missed 21 measured depths by 0.30 eV on average (14% of the gap, against a mark of 10%), mostly by being shallower, and ordered 87% of clearly different pairs rightly. Its charge transition levels missed 12 by 0.29 eV (15%), the screened hybrid's by 0.27 (14%), and both ordered only 55% rightly. HSE06 had the measured type of doping in 24 of 26 cases, and the site, shape or spin in 10 of 14, some of them measured on thicker crystals, and two hosts' ionisation energies missed by 3% on average. Before doubtful measurements were set aside those were 25 of 29, 10 of 15 and, for three hosts, 6%. No formation energy was checked against a measurement. In r²SCAN+rVV10, and mostly in Mo and W dichalcogenides, a cell about twice as large moved formation energies and levels by 0.02 eV on average (under 1% of the mean energy or gap), though a shallow carrier's can move by 0.2. In that functional VASP repeated 49 formation energies to 0.02 eV on average (0.7% of their mean size), and 99 levels to under 0.01 eV (0.3% of the gap). In 59 cases from across this kind, a search with three times the starts found an HSE06 state that was over 0.1 eV lower (4% of a typical gap) at 10 of 195 charges, by up to 0.85 eV, though at none in a Mo or W dichalcogenide.", "definitions": "A defect counts as named while its guests stay near their sites and no other atom leaves its own by most of a bond. Other defects of the same atoms, such as swaps, weren't searched in full. Charge transition levels are thermodynamic, between the lowest shapes and spins found at each charge, and include the weakly screened energy of charging a sheet in vacuum. Of the band gaps, only the screened hybrid's and G₀W₀'s have that energy too, so a level just beyond another method's edge (a negative depth) can be inside a free sheet's gap. The screened hybrid's depths can be a few tenths of an eV too large, as its gap is mostly wider than G₀W₀'s and lacks spin–orbit coupling. A substrate or a dielectric would narrow the gap, and make donors and acceptors shallower. A carrier spreads over the cell if its mean weight on the outer half of the atoms is over 60% of that on all. A charge that is only such a carrier isn't counted, and a method that doesn't hold a charge has no value for its levels. A defect that is positive at mid-gap acts as a donor, and one that is negative as an acceptor, while a neutral one may still be a deep trap. There two charges are given where a level lies within 0.1 eV, and a neutral defect's spread carrier counts as given up. The screening length is 2π times the in-plane polarisability. One-electron levels are Kohn–Sham eigenvalues above that method's valence band, aligned by the far atoms with no charge correction. They're among the ten bands on either side of the last filled one, less those that spread over the cell. Without spin or spin–orbit coupling each holds two electrons. HSE06's solid reservoirs have r²SCAN+rVV10's cells, which are scaled to its own minimum unless they hold layers, chains or molecules. In a limit that is rich in one of the host's elements, the monolayer sets the other's, and no further compound is considered. A method in which the monolayer is unstable against its elements has no such limits. Heights count from the bent sheet, and nearest atoms are in Å from the defect's middle, with z along the normal. Moments are Hirshfeld's. A small v is a vacancy.", "notes": ["H_Se(-1) is counted, in r²SCAN+rVV10 and the runs that start from it, with a net spin of 0 μB.", "At the charge +2, r²SCAN+rVV10 didn't hold a further hole at the defect.", "In HSE06 the level to the charge -2 lies well inside the conduction band, and isn't listed."], "host_values": {"lattice_constants_Å": {"HSE06": [3.353], "r²SCAN+rVV10": [3.365], "rev-vdW-DF2": [3.37]}, "bonds_in_HSE06_Å": {"W–Se": [2.54]}, "band_gap_eV": {"HSE06": 1.79, "screened hybrid": 2.29, "r²SCAN+rVV10": 1.46, "rev-vdW-DF2": 1.37, "r²SCAN+rVV10 with spin–orbit coupling": 1.17}, "valence_band_from_the_vacuum_eV": {"HSE06": -5.56, "screened hybrid": -5.84, "r²SCAN+rVV10": -5.44, "rev-vdW-DF2": -5.41, "r²SCAN+rVV10 with spin–orbit coupling": -5.17}, "static_screening_length_in_r²SCAN+rVV10_Å": 45.5, "formation_energy_eV_per_formula_unit": {"HSE06": -1.91, "r²SCAN+rVV10": -1.59, "rev-vdW-DF2": -1.45}}, "formation_energy_when_neutral_eV": {"from H₂ gas and solid Se (P3_121)": {"HSE06": 2.88, "r²SCAN+rVV10": 2.87, "rev-vdW-DF2": 2.78}, "on the two limits": "They are lower bounds, since a guest's own compounds with the host's elements may form first, which can raise them by several eV.", "W-rich, with H from H₂ gas": {"HSE06": 1.93, "r²SCAN+rVV10": 2.08, "rev-vdW-DF2": 2.06}, "Se-rich, with H from H₂ gas": {"HSE06": 2.88, "r²SCAN+rVV10": 2.87, "rev-vdW-DF2": 2.78}}, "charge_with_the_Fermi_level_at_mid_gap": {"HSE06": "0", "screened hybrid": "0", "r²SCAN+rVV10": "0", "rev-vdW-DF2": "0"}, "charges_stable_within_the_gap": {"HSE06": [1, 0, -1], "screened hybrid": [1, 0, -1]}, "charge_transition_levels": [{"transition": "(+1/0)", "from_the_vacuum_eV": {"HSE06": -5.12, "screened hybrid": -5.13, "r²SCAN+rVV10": -5.13, "rev-vdW-DF2": -5.09, "r²SCAN+rVV10 with spin–orbit coupling": -5.09}, "above_the_valence_band_eV": {"HSE06": 0.44, "screened hybrid": 0.72, "r²SCAN+rVV10": 0.31, "rev-vdW-DF2": 0.32, "r²SCAN+rVV10 with spin–orbit coupling": 0.08}, "below_the_conduction_band_eV": {"HSE06": 1.36, "screened hybrid": 1.57, "r²SCAN+rVV10": 1.14, "rev-vdW-DF2": 1.05, "r²SCAN+rVV10 with spin–orbit coupling": 1.09}}, {"transition": "(0/-1)", "caution": "Some of these results are doubtful; see the notes after them.", "from_the_vacuum_eV": {"HSE06": -4.02, "screened hybrid": -4.04, "r²SCAN+rVV10": -4.05, "rev-vdW-DF2": -4.19, "r²SCAN+rVV10 with spin–orbit coupling": -4.04}, "above_the_valence_band_eV": {"HSE06": 1.54, "screened hybrid": 1.8, "r²SCAN+rVV10": 1.38, "rev-vdW-DF2": 1.21, "r²SCAN+rVV10 with spin–orbit coupling": 1.12}, "below_the_conduction_band_eV": {"HSE06": 0.25, "screened hybrid": 0.49, "r²SCAN+rVV10": 0.07, "rev-vdW-DF2": 0.15, "r²SCAN+rVV10 with spin–orbit coupling": 0.04}, "notes_on_the_results": {"caution": ["At the charge -1, r²SCAN+rVV10 has another shape or spin than HSE06, and rev-vdW-DF2 starts from that."]}}], "agreement_of_the_methods": "HSE06, r²SCAN+rVV10 and rev-vdW-DF2 agree on the sign of the formation energy from the elements, and span 0.10 eV, or 3% of the largest. HSE06, screened hybrid, r²SCAN+rVV10 and rev-vdW-DF2 agree on its charge at mid-gap. From the vacuum, the 4 functionals' (+1/0) levels span 0.04 eV, or 2% of HSE06's gap. From the vacuum, the 4 functionals' (0/-1) levels span 0.17 eV, or 9% of HSE06's gap.", "states": [{"charge": 1, "method": "HSE06", "net_spin_μB": 0, "structure": "One H lies 0.75 Å inwards from a site of Se, with 3 W at 2.07 Å.", "Bader_charges_e": ["H -0.45"], "one_electron_levels_in_the_gap_eV": {"HSE06": ["1.21 (×2): empty, 62% on W, 28% on Se, 10% on H"], "r²SCAN+rVV10 with spin–orbit coupling": ["0.53 (×2): empty", "0.65 (×2): empty"]}, "charge_correction_eV": 0.71, "nearest_atoms": ["H 0.00 0.00 0.83", "W 0.00 -1.85 -0.09", "W 1.60 0.92 -0.09", "W -1.60 0.92 -0.09", "Se 0.00 0.00 -1.81", "Se 1.63 -2.83 1.59", "Se 3.26 0.00 1.59", "Se -1.64 2.83 1.59", "Se 1.63 2.83 1.59", "Se -1.63 -2.83 1.59", "Se -3.27 0.00 1.59", "W 3.31 -1.91 -0.05", "W 0.00 3.82 -0.05", "W -3.31 -1.91 -0.05"]}, {"charge": 0, "method": "HSE06", "net_spin_μB": 1, "structure": "One H lies 0.64 Å inwards and 0.57 Å sideways from a site of Se, with 2 W at 1.91 Å. From it, that site's other neighbours are 1 W at 2.78 Å.", "largest_moments_μB": ["W 0.76"], "Bader_charges_e": ["H -0.43"], "one_electron_levels_in_the_gap_eV": {"HSE06": ["0.26: up, filled, 65% on W, 29% on Se, 6% on H", "1.55: up, empty, 68% on W, 24% on Se, 9% on H", "1.61: down, empty, 69% on W, 23% on Se, 8% on H", "1.73: down, empty, 64% on W, 29% on Se, 6% on H"], "r²SCAN+rVV10 with spin–orbit coupling": ["0.17: filled", "0.92 (×2): empty", "1.08: empty"]}, "nearest_atoms": ["H 0.00 0.00 0.95", "W 1.15 1.14 -0.07", "W -0.41 -1.56 -0.07", "W -2.21 1.27 -0.17", "Se -0.51 0.30 -1.77", "Se 1.19 -2.56 1.61", "Se 2.81 0.25 1.61", "Se 1.13 3.08 1.59", "Se -2.10 -2.52 1.59", "Se -2.16 3.12 1.56", "Se -3.78 0.31 1.56", "W 2.85 -1.65 -0.05", "Se 1.18 -2.62 -1.69", "Se 2.86 0.29 -1.69"]}, {"charge": -1, "method": "HSE06", "net_spin_μB": 2, "structure": "One H lies 0.74 Å inwards and 0.44 Å sideways from a site of Se, with 2 W at 1.94 Å. From it, that site's other neighbours are 1 W at 2.58 Å.", "largest_moments_μB": ["W 0.80", "W 0.55", "W 0.54", "W -0.09", "W -0.07", "W -0.07"], "Bader_charges_e": ["H -0.41"], "one_electron_levels_in_the_gap_eV": {"HSE06": ["0.55: up, filled, 65% on W, 28% on Se, 7% on H", "0.85: up, filled, 64% on W, 26% on Se, 10% on H"], "r²SCAN+rVV10 with spin–orbit coupling": ["0.52 (×2): filled"]}, "charge_correction_eV": 0.72, "nearest_atoms": ["H 0.00 0.00 0.83", "W 1.26 1.14 -0.11", "W -0.36 -1.67 -0.11", "W -2.06 1.19 -0.16", "Se -0.39 0.22 -1.79", "Se 2.90 0.21 1.59", "Se 1.27 -2.62 1.58", "Se 1.25 3.03 1.58", "Se -2.00 -2.60 1.58", "Se -3.65 0.23 1.57", "Se -2.03 3.05 1.57", "W 2.98 -1.72 -0.05", "Se 2.99 0.20 -1.70", "Se 1.32 -2.69 -1.70"], "next_states_found": [{"higher_by_eV": {"HSE06": 0.07}, "net_spin_μB": 0, "structure": "One H lies 0.72 Å inwards and 0.54 Å sideways from a site of Se, with 2 W at 1.92 Å. From it, that site's other neighbours are 1 W at 2.71 Å. Its moments are opposed (a broken-symmetry state), so this isn't a true gap between multiplets."}, {"higher_by_eV": {"HSE06": 0.08}, "net_spin_μB": 0, "structure": "One H lies 0.68 Å inwards and 0.55 Å sideways from a site of Se, with 2 W at 1.78 and 2.18 Å. From it, that site's other neighbours are 1 W at 2.55 Å. Of the host's atoms, these have drawn together: W–W from 3.35 to 2.96 Å."}]}], "run_times": ["r²SCAN+rVV10 single point in our DFT code (48 atoms): 22 s on 4 vCPUs (AMD EPYC).", "r²SCAN+rVV10 rough relaxations of the search, up to eight in turn, in our DFT code, 23 runs (48 atoms): 46 to 2,036 s each on 4 vCPUs (AMD EPYC 9755).", "relaxations with a learned potential, and not DFT (48 atoms): 5 s on one shared H100.", "r²SCAN+rVV10 single point in our DFT code, 5 runs (108 atoms): 76 to 188 s each on 16 vCPUs (AMD EPYC, AMD EPYC 9755, Intel Xeon, Intel Xeon 6975P-C).", "r²SCAN+rVV10 relaxation in our DFT code, 10 runs (108 atoms): 116 to 805 s each on 16 vCPUs (AMD EPYC 9755, Intel Xeon 6975P-C).", "HSE06 single point in our DFT code (108 atoms): 506 s on 16 vCPUs (AMD EPYC 9755).", "HSE06 relaxation in our DFT code, 11 runs (108 atoms): 15 to 40 s each on one H100.", "HSE06 search for a lower electronic state in our DFT code, 5 runs (108 atoms): 62 to 230 s each on one H100.", "r²SCAN+rVV10 search for a lower electronic state in our DFT code, 4 runs (108 atoms): 523 to 1,137 s each on 16 vCPUs (AMD EPYC 9755, Intel Xeon 6975P-C).", "screened hybrid single point in our DFT code (108 atoms): 36 s on one H100.", "screened hybrid single point with a search for a lower electronic state in our DFT code, 4 runs (108 atoms): 58 to 224 s each on one H100.", "rev-vdW-DF2 single point in our DFT code (108 atoms): 247 s on 16 vCPUs (Intel Xeon).", "rev-vdW-DF2 relaxation with a search for a lower electronic state in our DFT code, 4 runs (108 atoms): 111 to 818 s each on 16 vCPUs (AMD EPYC 9755, Intel Xeon 6975P-C).", "r²SCAN+rVV10 spin–orbit single point in our DFT code (108 atoms): 15 s on one H100.", "r²SCAN+rVV10 spin–orbit single point with a search for a lower electronic state in our DFT code, 3 runs (108 atoms): 23 to 58 s each on one H100."]}